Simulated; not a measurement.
{"formula": "La3GeP", "space_group": "Pmmn", "property": "magnetic ground state among collinear orders", "method": {"name": "r²SCAN+rVV10", "program": "dft", "known_error": "On metals with no moment on V to Ni or in an f shell in our tests, it told rightly whether a magnet has a net moment or is an antiferromagnet in 4 of 7, gave moments to 7 of 18 that have no magnetic order, and made weak magnets' moments several times too large. Its competing phases and elements may have used any of our builds. Put on one zero, their energies agreed within 0.13 meV per atom in nine of ten, but about one magnetic run in fifty ended in another state."}, "notes": ["The moments are spins alone, and a site's is that within a sphere whose radius is about 0.4 of its atom's shortest bond.", "A label such as La1 counts that element's sites, in the structure's order.", "r²SCAN+rVV10 can give a metal moments that are too large, or that the real one lacks, and can choose the wrong order."], "caution": "Some of these results are doubtful; see the notes after them.", "structure": {"origin_choice": 2, "cell": {"a": 4.379, "b": 6.982, "c": 9.628}, "sites": [["La", "2a", 0.25, 0.25, 0.0688], ["La", "4e", 0.25, 0.0229, 0.6639], ["Ge", "2b", 0.25, 0.75, 0.1491], ["P", "2a", 0.25, 0.25, 0.3923]], "relaxed_in": "r²SCAN+rVV10", "starting_structure": "a calculated one from the Alexandria database"}, "values": {"magnetic_order": "ferromagnetic", "kind_of_order_is_decided_in_this_method": false, "net_moment_μB_per_formula_unit": 0.69, "magnetisation_T": 0.054, "site_moments_μB": {"La1": 0.13, "La2": 0.04, "Ge": -0.03}, "spin_polarisation_at_fermi_level_percent": -4, "list_of_orders": [{"order": "parallel spins", "energy_meV_per_magnetic_atom": 0}, {"order": "no moments", "energy_meV_per_magnetic_atom": 35}]}, "ground_state": {"method": "r²SCAN+rVV10", "program": "dft", "energy_above_hull_meV_per_atom": 65}, "notes_on_the_results": {"notes": ["By their coarse meshes of k-points, the list's energies can be several meV off.", "The polarisation is averaged over about 0.1 eV, and is negative since it favours the minority spin.", "The magnetic order is undecided, since a rougher run with opposed spins, which are slight within the atomic spheres, ended near or below parallel spins and wasn't followed up. The values are for the lowest of the other states.", "No state is clearly lower than this one, of those found from seven collinear starts. The list's distances and energies, per magnetic atom, are from rougher runs with fewer k-points, on the structure relaxed from parallel spins. With the two compared states relaxed and with the full k-points, the best other state lies 33 meV per magnetic atom higher. Most of the moment lies outside the spheres of the atoms that count as magnetic, so these energies aren't couplings between those atoms' spins. One rougher run, whose opposed spins are slight within the atomic spheres, ended 0.1 meV per magnetic atom below parallel spins, and isn't counted among the other states. So parallel spins may lead by less or not at all. The atoms that count as magnetic here are 1/3 of the La."]}}